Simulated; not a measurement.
{"series": "On fluorinated α-Al₂O₃(0001), with 10.2 F per nm², Si(CH₃)₃L hands one L to one Al atom, and leaves with one of the surface's halogen atoms", "what_changes": "the ligand L", "about": "These values are gathered from the members' own records, and the series may have further members that aren't given here. A pair of members is compared in the methods that have both. The methods disagree on it if two put it in opposite orders, each by more than any stated margin, and it's otherwise too close to tell if one is within that margin. Signs are counted likewise. A percentage is null where the mean size is within the margin. Agreement between methods doesn't show that they're right.", "quantities": [{"quantity": "the barrier from the lowest earlier minimum on the surface to the saddle, in eV", "methods_and_checks": ["A model of a step in thermal atomic layer etching. Materials and reagents are varied systematically, so this pair needn't be a known or workable etch. A star marks what is bound to the surface. Each gas is the one written molecule, though some would condense or form dimers, as those of Al and Ga do strongly. Plane-wave PAW DFT on slabs in the DFT code, with no zero-point terms. A learned potential proposed the structures, r²SCAN+rVV10 converged them, and any other method is a single point on those. This sort missed our check against the temperatures at which chlorosilanes begin to exchange Cl for F on fluoride powders, which tests only an order. Over 14 cases, the path's highest point over the free reagent in r²SCAN+rVV10 put 16 of 22 like pairs (73%) in the measured order, where the mark was 75% and chance gives 50%. No other reagent or sort of surface was tested. Si(CH₃)₄, which doesn't react, lay above SiCl₄ on 5 of the 5 fluorides that have both values, where the mark was 5 of 6. No single step's measured barrier was found. RPBE has no dispersion term, so can put a state that dispersion binds, as it does a large adsorbed molecule, far too high. The methods' agreement is therefore also counted without it. A search with twice the effort and another seed led DFT to a highest saddle or a product over 0.1 eV lower in 8 of 28 repeated cases (by up to 1.19 eV), and to another sort of outcome in 3. On bare oxides alone, it found a lower one in 4 of 7. "], "members": [{"member": "CH₃", "note": "F* + Si(CH₃)₄ → CH₃* + SiF(CH₃)₃. Si goes to a terminal F of the same Al atom. No path was converged up to one of its minima, so a higher saddle may lie there. It's on the prepared surface, which can rebuild to a lower form. Its own record lists a doubt.", "r²SCAN+rVV10": 1.03, "HSE06-D3(BJ)": 1.04, "rev-vdW-DF2": 1.0, "RPBE": 1.35, "ωB97M-V": 1.0}, {"member": "Cl", "note": "F* + SiCl(CH₃)₃ → Cl* + SiF(CH₃)₃. Si goes to a terminal F of the same Al atom. In r²SCAN+rVV10 this path's own products lie 0.2 eV above the saddle. It's on the prepared surface, which can rebuild to a lower form. Its own record lists a doubt.", "r²SCAN+rVV10": 0.49, "HSE06-D3(BJ)": 0.51, "rev-vdW-DF2": 0.46, "RPBE": 0.47, "ωB97M-V": 0.47}, {"member": "NMe₂", "note": "F* + Si(CH₃)₃(NMe₂) → NMe₂* + SiF(CH₃)₃. NMe₂ is dimethylamide. Si goes to a terminal F of the same Al atom. In r²SCAN+rVV10 this path's own products lie 0.1 eV above the saddle. It's on the prepared surface, which can rebuild to a lower form. Its own record lists a doubt.", "r²SCAN+rVV10": 1.24, "HSE06-D3(BJ)": 1.22, "rev-vdW-DF2": 1.18, "RPBE": 1.2, "ωB97M-V": 1.25}], "agreement": {"margin": 0.03, "all methods but RPBE": {"on_each_member's_sign": {"agree": 3, "disagree": 0}, "on_each_pair's_order": {"agree": 3, "disagree": 0}}, "all methods": {"on_each_member's_sign": {"agree": 3, "disagree": 0}, "on_each_pair's_order": {"agree": 2, "disagree": 1}}, "HSE06-D3(BJ) against r²SCAN+rVV10": {"on_each_member's_sign": {"agree": 3, "disagree": 0}, "on_each_pair's_order": {"agree": 3, "disagree": 0}, "mean_difference": 0.00333, "mean_absolute_difference_as_percent_of_the_mean_size": 1.8, "mean_absolute_difference_in_changes_between_members_as_percent_of_their_mean_size": 5.3}, "rev-vdW-DF2 against r²SCAN+rVV10": {"on_each_member's_sign": {"agree": 3, "disagree": 0}, "on_each_pair's_order": {"agree": 3, "disagree": 0}, "mean_difference": -0.04, "mean_absolute_difference_as_percent_of_the_mean_size": 4.3, "mean_absolute_difference_in_changes_between_members_as_percent_of_their_mean_size": 4.0}, "ωB97M-V against r²SCAN+rVV10": {"on_each_member's_sign": {"agree": 3, "disagree": 0}, "on_each_pair's_order": {"agree": 3, "disagree": 0}, "mean_difference": -0.0133, "mean_absolute_difference_as_percent_of_the_mean_size": 2.2, "mean_absolute_difference_in_changes_between_members_as_percent_of_their_mean_size": 5.3}, "RPBE against r²SCAN+rVV10": {"on_each_member's_sign": {"agree": 3, "disagree": 0}, "on_each_pair's_order": {"agree": 2, "disagree": 1}, "mean_difference": 0.0867, "mean_absolute_difference_as_percent_of_the_mean_size": 13.8, "mean_absolute_difference_in_changes_between_members_as_percent_of_their_mean_size": 48.0}}}, {"quantity": "the largest rise on the whole way from the reactants to the products, any desorption included, in eV", "methods_and_checks": ["A model of a step in thermal atomic layer etching. Materials and reagents are varied systematically, so this pair needn't be a known or workable etch. A star marks what is bound to the surface. Each gas is the one written molecule, though some would condense or form dimers, as those of Al and Ga do strongly. Plane-wave PAW DFT on slabs in the DFT code, with no zero-point terms. A learned potential proposed the structures, r²SCAN+rVV10 converged them, and any other method is a single point on those. This sort missed our check against the temperatures at which chlorosilanes begin to exchange Cl for F on fluoride powders, which tests only an order. Over 14 cases, the path's highest point over the free reagent in r²SCAN+rVV10 put 16 of 22 like pairs (73%) in the measured order, where the mark was 75% and chance gives 50%. No other reagent or sort of surface was tested. Si(CH₃)₄, which doesn't react, lay above SiCl₄ on 5 of the 5 fluorides that have both values, where the mark was 5 of 6. No single step's measured barrier was found. RPBE has no dispersion term, so can put a state that dispersion binds, as it does a large adsorbed molecule, far too high. The methods' agreement is therefore also counted without it. A search with twice the effort and another seed led DFT to a highest saddle or a product over 0.1 eV lower in 8 of 28 repeated cases (by up to 1.19 eV), and to another sort of outcome in 3. On bare oxides alone, it found a lower one in 4 of 7. "], "members": [{"member": "CH₃", "note": "F* + Si(CH₃)₄ → CH₃* + SiF(CH₃)₃. Si goes to a terminal F of the same Al atom. No path was converged up to one of its minima, so a higher saddle may lie there. It's on the prepared surface, which can rebuild to a lower form. Its own record lists a doubt.", "r²SCAN+rVV10": 1.03, "HSE06-D3(BJ)": 1.04, "rev-vdW-DF2": 1.0, "RPBE": 1.75, "ωB97M-V": 1.0}, {"member": "Cl", "note": "F* + SiCl(CH₃)₃ → Cl* + SiF(CH₃)₃. Si goes to a terminal F of the same Al atom. In r²SCAN+rVV10 this path's own products lie 0.2 eV above the saddle. It's on the prepared surface, which can rebuild to a lower form. In r²SCAN+rVV10 it is the leaving molecule's desorption (with any later settling of the surface), after the exchange, from the most strongly bound state that a separate search found, into which no path was calculated. Along the path alone it's 0.90 eV. Its own record lists a doubt.", "r²SCAN+rVV10": 1.2, "HSE06-D3(BJ)": 1.16, "rev-vdW-DF2": 1.0, "RPBE": 0.64, "ωB97M-V": 1.21}, {"member": "NMe₂", "note": "F* + Si(CH₃)₃(NMe₂) → NMe₂* + SiF(CH₃)₃. NMe₂ is dimethylamide. Si goes to a terminal F of the same Al atom. In r²SCAN+rVV10 this path's own products lie 0.1 eV above the saddle. It's on the prepared surface, which can rebuild to a lower form. Its own record lists a doubt.", "r²SCAN+rVV10": 1.37, "HSE06-D3(BJ)": 1.23, "rev-vdW-DF2": 1.18, "RPBE": 1.4, "ωB97M-V": 1.39}], "agreement": {"margin": 0.03, "all methods but RPBE": {"on_each_member's_sign": {"agree": 3, "disagree": 0}, "on_each_pair's_order": {"agree": 2, "disagree": 0, "too_close_to_tell": 1}}, "all methods": {"on_each_member's_sign": {"agree": 3, "disagree": 0}, "on_each_pair's_order": {"agree": 1, "disagree": 2}}, "HSE06-D3(BJ) against r²SCAN+rVV10": {"on_each_member's_sign": {"agree": 3, "disagree": 0}, "on_each_pair's_order": {"agree": 3, "disagree": 0}, "mean_difference": -0.0567, "mean_absolute_difference_as_percent_of_the_mean_size": 5.3, "mean_absolute_difference_in_changes_between_members_as_percent_of_their_mean_size": 44.1}, "rev-vdW-DF2 against r²SCAN+rVV10": {"on_each_member's_sign": {"agree": 3, "disagree": 0}, "on_each_pair's_order": {"agree": 2, "disagree": 0, "too_close_to_tell": 1}, "mean_difference": -0.14, "mean_absolute_difference_as_percent_of_the_mean_size": 11.7, "mean_absolute_difference_in_changes_between_members_as_percent_of_their_mean_size": 50.0}, "ωB97M-V against r²SCAN+rVV10": {"on_each_member's_sign": {"agree": 3, "disagree": 0}, "on_each_pair's_order": {"agree": 3, "disagree": 0}, "mean_difference": 0.0, "mean_absolute_difference_as_percent_of_the_mean_size": 1.7, "mean_absolute_difference_in_changes_between_members_as_percent_of_their_mean_size": 14.7}, "RPBE against r²SCAN+rVV10": {"on_each_member's_sign": {"agree": 3, "disagree": 0}, "on_each_pair's_order": {"agree": 1, "disagree": 2}, "mean_difference": 0.0633, "mean_absolute_difference_as_percent_of_the_mean_size": 36.4, "mean_absolute_difference_in_changes_between_members_as_percent_of_their_mean_size": 376.5}}}, {"quantity": "the saddle's energy from the gas, in eV", "methods_and_checks": ["A model of a step in thermal atomic layer etching. Materials and reagents are varied systematically, so this pair needn't be a known or workable etch. A star marks what is bound to the surface. Each gas is the one written molecule, though some would condense or form dimers, as those of Al and Ga do strongly. Plane-wave PAW DFT on slabs in the DFT code, with no zero-point terms. A learned potential proposed the structures, r²SCAN+rVV10 converged them, and any other method is a single point on those. This sort missed our check against the temperatures at which chlorosilanes begin to exchange Cl for F on fluoride powders, which tests only an order. Over 14 cases, the path's highest point over the free reagent in r²SCAN+rVV10 put 16 of 22 like pairs (73%) in the measured order, where the mark was 75% and chance gives 50%. No other reagent or sort of surface was tested. Si(CH₃)₄, which doesn't react, lay above SiCl₄ on 5 of the 5 fluorides that have both values, where the mark was 5 of 6. No single step's measured barrier was found. RPBE has no dispersion term, so can put a state that dispersion binds, as it does a large adsorbed molecule, far too high. The methods' agreement is therefore also counted without it. A search with twice the effort and another seed led DFT to a highest saddle or a product over 0.1 eV lower in 8 of 28 repeated cases (by up to 1.19 eV), and to another sort of outcome in 3. On bare oxides alone, it found a lower one in 4 of 7. "], "members": [{"member": "CH₃", "note": "F* + Si(CH₃)₄ → CH₃* + SiF(CH₃)₃. Si goes to a terminal F of the same Al atom. No path was converged up to one of its minima, so a higher saddle may lie there. It's on the prepared surface, which can rebuild to a lower form. Its own record lists a doubt.", "r²SCAN+rVV10": 0.68, "HSE06-D3(BJ)": 0.69, "rev-vdW-DF2": 0.78, "RPBE": 1.75, "ωB97M-V": 0.64}, {"member": "Cl", "note": "F* + SiCl(CH₃)₃ → Cl* + SiF(CH₃)₃. Si goes to a terminal F of the same Al atom. In r²SCAN+rVV10 this path's own products lie 0.2 eV above the saddle. It's on the prepared surface, which can rebuild to a lower form. Its own record lists a doubt.", "r²SCAN+rVV10": -0.36, "HSE06-D3(BJ)": -0.36, "rev-vdW-DF2": -0.24, "RPBE": 0.64, "ωB97M-V": -0.39}, {"member": "NMe₂", "note": "F* + Si(CH₃)₃(NMe₂) → NMe₂* + SiF(CH₃)₃. NMe₂ is dimethylamide. Si goes to a terminal F of the same Al atom. In r²SCAN+rVV10 this path's own products lie 0.1 eV above the saddle. It's on the prepared surface, which can rebuild to a lower form. Its own record lists a doubt.", "r²SCAN+rVV10": -0.42, "HSE06-D3(BJ)": -0.36, "rev-vdW-DF2": -0.17, "RPBE": 1.4, "ωB97M-V": -0.46}], "agreement": {"margin": 0.03, "all methods but RPBE": {"on_each_member's_sign": {"agree": 3, "disagree": 0}, "on_each_pair's_order": {"agree": 2, "disagree": 1}}, "all methods": {"on_each_member's_sign": {"agree": 1, "disagree": 2}, "on_each_pair's_order": {"agree": 2, "disagree": 1}}, "HSE06-D3(BJ) against r²SCAN+rVV10": {"on_each_member's_sign": {"agree": 3, "disagree": 0}, "on_each_pair's_order": {"agree": 2, "disagree": 0, "too_close_to_tell": 1}, "mean_difference": 0.0233, "mean_absolute_difference_as_percent_of_the_mean_size": 4.8, "mean_absolute_difference_in_changes_between_members_as_percent_of_their_mean_size": 5.5}, "rev-vdW-DF2 against r²SCAN+rVV10": {"on_each_member's_sign": {"agree": 3, "disagree": 0}, "on_each_pair's_order": {"agree": 2, "disagree": 1}, "mean_difference": 0.157, "mean_absolute_difference_as_percent_of_the_mean_size": 32.2, "mean_absolute_difference_in_changes_between_members_as_percent_of_their_mean_size": 13.6}, "ωB97M-V against r²SCAN+rVV10": {"on_each_member's_sign": {"agree": 3, "disagree": 0}, "on_each_pair's_order": {"agree": 3, "disagree": 0}, "mean_difference": -0.0367, "mean_absolute_difference_as_percent_of_the_mean_size": 7.5, "mean_absolute_difference_in_changes_between_members_as_percent_of_their_mean_size": 0.9}, "RPBE against r²SCAN+rVV10": {"on_each_member's_sign": {"agree": 1, "disagree": 2}, "on_each_pair's_order": {"agree": 2, "disagree": 1}, "mean_difference": 1.3, "mean_absolute_difference_as_percent_of_the_mean_size": 266.4, "mean_absolute_difference_in_changes_between_members_as_percent_of_their_mean_size": 74.5}}}, {"quantity": "the adsorption energy, in eV", "methods_and_checks": ["A model of a step in thermal atomic layer etching. Materials and reagents are varied systematically, so this pair needn't be a known or workable etch. A star marks what is bound to the surface. Each gas is the one written molecule, though some would condense or form dimers, as those of Al and Ga do strongly. Plane-wave PAW DFT on slabs in the DFT code, with no zero-point terms. A learned potential proposed the structures, r²SCAN+rVV10 converged them, and any other method is a single point on those. This sort missed our check against the temperatures at which chlorosilanes begin to exchange Cl for F on fluoride powders, which tests only an order. Over 14 cases, the path's highest point over the free reagent in r²SCAN+rVV10 put 16 of 22 like pairs (73%) in the measured order, where the mark was 75% and chance gives 50%. No other reagent or sort of surface was tested. Si(CH₃)₄, which doesn't react, lay above SiCl₄ on 5 of the 5 fluorides that have both values, where the mark was 5 of 6. No single step's measured barrier was found. RPBE has no dispersion term, so can put a state that dispersion binds, as it does a large adsorbed molecule, far too high. The methods' agreement is therefore also counted without it. A search with twice the effort and another seed led DFT to a highest saddle or a product over 0.1 eV lower in 8 of 28 repeated cases (by up to 1.19 eV), and to another sort of outcome in 3. On bare oxides alone, it found a lower one in 4 of 7. "], "members": [{"member": "CH₃", "note": "F* + Si(CH₃)₄ → CH₃* + SiF(CH₃)₃. It's on the prepared surface, which can rebuild to a lower form. Its own record lists a doubt.", "r²SCAN+rVV10": -0.35, "HSE06-D3(BJ)": -0.35, "rev-vdW-DF2": -0.22, "RPBE": 0.4, "ωB97M-V": -0.36}, {"member": "Cl", "note": "F* + SiCl(CH₃)₃ → Cl* + SiF(CH₃)₃. It's on the prepared surface, which can rebuild to a lower form. Its own record lists a doubt.", "r²SCAN+rVV10": -0.85, "HSE06-D3(BJ)": -0.86, "rev-vdW-DF2": -0.7, "RPBE": 0.17, "ωB97M-V": -0.86}, {"member": "NMe₂", "note": "F* + Si(CH₃)₃(NMe₂) → NMe₂* + SiF(CH₃)₃. NMe₂ is dimethylamide. It's on the prepared surface, which can rebuild to a lower form. Its own record lists a doubt.", "r²SCAN+rVV10": -1.66, "HSE06-D3(BJ)": -1.58, "rev-vdW-DF2": -1.35, "RPBE": 0.2, "ωB97M-V": -1.71}], "agreement": {"margin": 0.03, "all methods but RPBE": {"on_each_member's_sign": {"agree": 3, "disagree": 0}, "on_each_pair's_order": {"agree": 3, "disagree": 0}}, "all methods": {"on_each_member's_sign": {"agree": 0, "disagree": 3}, "on_each_pair's_order": {"agree": 2, "disagree": 0, "too_close_to_tell": 1}}, "HSE06-D3(BJ) against r²SCAN+rVV10": {"on_each_member's_sign": {"agree": 3, "disagree": 0}, "on_each_pair's_order": {"agree": 3, "disagree": 0}, "mean_difference": 0.0233, "mean_absolute_difference_as_percent_of_the_mean_size": 3.1, "mean_absolute_difference_in_changes_between_members_as_percent_of_their_mean_size": 6.9}, "rev-vdW-DF2 against r²SCAN+rVV10": {"on_each_member's_sign": {"agree": 3, "disagree": 0}, "on_each_pair's_order": {"agree": 3, "disagree": 0}, "mean_difference": 0.197, "mean_absolute_difference_as_percent_of_the_mean_size": 20.6, "mean_absolute_difference_in_changes_between_members_as_percent_of_their_mean_size": 13.7}, "ωB97M-V against r²SCAN+rVV10": {"on_each_member's_sign": {"agree": 3, "disagree": 0}, "on_each_pair's_order": {"agree": 3, "disagree": 0}, "mean_difference": -0.0233, "mean_absolute_difference_as_percent_of_the_mean_size": 2.4, "mean_absolute_difference_in_changes_between_members_as_percent_of_their_mean_size": 3.1}, "RPBE against r²SCAN+rVV10": {"on_each_member's_sign": {"agree": 0, "disagree": 3}, "on_each_pair's_order": {"agree": 2, "disagree": 0, "too_close_to_tell": 1}, "mean_difference": 1.21, "mean_absolute_difference_as_percent_of_the_mean_size": 126.9, "mean_absolute_difference_in_changes_between_members_as_percent_of_their_mean_size": 84.7}}}, {"quantity": "the reaction energy, in eV", "methods_and_checks": ["A model of a step in thermal atomic layer etching. Materials and reagents are varied systematically, so this pair needn't be a known or workable etch. A star marks what is bound to the surface. Each gas is the one written molecule, though some would condense or form dimers, as those of Al and Ga do strongly. Plane-wave PAW DFT on slabs in the DFT code, with no zero-point terms. A learned potential proposed the structures, r²SCAN+rVV10 converged them, and any other method is a single point on those. This sort missed our check against the temperatures at which chlorosilanes begin to exchange Cl for F on fluoride powders, which tests only an order. Over 14 cases, the path's highest point over the free reagent in r²SCAN+rVV10 put 16 of 22 like pairs (73%) in the measured order, where the mark was 75% and chance gives 50%. No other reagent or sort of surface was tested. Si(CH₃)₄, which doesn't react, lay above SiCl₄ on 5 of the 5 fluorides that have both values, where the mark was 5 of 6. No single step's measured barrier was found. RPBE has no dispersion term, so can put a state that dispersion binds, as it does a large adsorbed molecule, far too high. The methods' agreement is therefore also counted without it. A search with twice the effort and another seed led DFT to a highest saddle or a product over 0.1 eV lower in 8 of 28 repeated cases (by up to 1.19 eV), and to another sort of outcome in 3. On bare oxides alone, it found a lower one in 4 of 7. "], "members": [{"member": "CH₃", "note": "F* + Si(CH₃)₄ → CH₃* + SiF(CH₃)₃. It's on the prepared surface, which can rebuild to a lower form. Its own record lists a doubt.", "r²SCAN+rVV10": 0.04, "HSE06-D3(BJ)": 0.01, "rev-vdW-DF2": 0.03, "RPBE": 0.09, "ωB97M-V": 0.0}, {"member": "Cl", "note": "F* + SiCl(CH₃)₃ → Cl* + SiF(CH₃)₃. It's on the prepared surface, which can rebuild to a lower form. Its own record lists a doubt.", "r²SCAN+rVV10": -0.19, "HSE06-D3(BJ)": -0.22, "rev-vdW-DF2": -0.15, "RPBE": -0.09, "ωB97M-V": -0.21}, {"member": "NMe₂", "note": "F* + Si(CH₃)₃(NMe₂) → NMe₂* + SiF(CH₃)₃. NMe₂ is dimethylamide. It's on the prepared surface, which can rebuild to a lower form. Its own record lists a doubt.", "r²SCAN+rVV10": -0.3, "HSE06-D3(BJ)": -0.35, "rev-vdW-DF2": -0.27, "RPBE": -0.13, "ωB97M-V": -0.32}], "agreement": {"margin": 0.03, "all methods but RPBE": {"on_each_member's_sign": {"agree": 2, "disagree": 0, "too_close_to_tell": 1}, "on_each_pair's_order": {"agree": 3, "disagree": 0}}, "all methods": {"on_each_member's_sign": {"agree": 2, "disagree": 0, "too_close_to_tell": 1}, "on_each_pair's_order": {"agree": 3, "disagree": 0}}, "HSE06-D3(BJ) against r²SCAN+rVV10": {"on_each_member's_sign": {"agree": 2, "disagree": 0, "too_close_to_tell": 1}, "on_each_pair's_order": {"agree": 3, "disagree": 0}, "mean_difference": -0.0367, "mean_absolute_difference_as_percent_of_the_mean_size": 20.8, "mean_absolute_difference_in_changes_between_members_as_percent_of_their_mean_size": 5.9}, "rev-vdW-DF2 against r²SCAN+rVV10": {"on_each_member's_sign": {"agree": 2, "disagree": 0, "too_close_to_tell": 1}, "on_each_pair's_order": {"agree": 3, "disagree": 0}, "mean_difference": 0.02, "mean_absolute_difference_as_percent_of_the_mean_size": 15.1, "mean_absolute_difference_in_changes_between_members_as_percent_of_their_mean_size": 14.7}, "ωB97M-V against r²SCAN+rVV10": {"on_each_member's_sign": {"agree": 2, "disagree": 0, "too_close_to_tell": 1}, "on_each_pair's_order": {"agree": 3, "disagree": 0}, "mean_difference": -0.0267, "mean_absolute_difference_as_percent_of_the_mean_size": 15.1, "mean_absolute_difference_in_changes_between_members_as_percent_of_their_mean_size": 5.9}, "RPBE against r²SCAN+rVV10": {"on_each_member's_sign": {"agree": 3, "disagree": 0}, "on_each_pair's_order": {"agree": 3, "disagree": 0}, "mean_difference": 0.107, "mean_absolute_difference_as_percent_of_the_mean_size": 60.4, "mean_absolute_difference_in_changes_between_members_as_percent_of_their_mean_size": 35.3}}}]}